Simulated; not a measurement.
{"formula": "SrAu3Ga5", "space_group": "Cmcm", "property": "relaxed structure and formation energy", "method": {"name": "r²SCAN", "program": "our DFT code", "known_error": "On alloys and other crystals with few anions or none in our tests, it missed measured formation enthalpies by 0.05 eV per atom and volumes by 1.5% on average. Its competing phases and elements may have used any of our builds. Put on one zero, their energies agreed within 0.13 meV per atom in nine of ten, but about one magnetic run in fifty ended in another state."}, "notes": ["A learned potential took the relaxation's first steps, and DFT finished it. No distortion of lower symmetry was looked for, except any that an order of spins or orbitals brings, so the crystal may be unstable against one.", "The values with spin–orbit coupling rest on a further run, with no atom moved. All the others leave it out. In our tests on six compounds, our DFT code and VASP differed by 0.01 eV per atom on average in the coupling's effect on the formation energy.", "The hull is built from a list of measured and predicted phases of these elements, in the same method. Most of those were relaxed by a learned potential and then loosely by DFT, which in a few left the potential's cell as it was.", "In our tests the cohesive energies of 22 transition metals missed by 0.4 eV per atom on average, and a compound carries its elements' errors in proportion.", "The states at the Fermi level are averaged over about 0.1 eV.", "A label such as Au1 counts that element's sites, in the structure's order.", "The formation energy is relative to fcc Sr (ferromagnetic in r²SCAN, unlike the real metal; the moments lower that metal by about 8 meV per Sr atom), fcc Au and α-Ga.", "Our list of phases has no other structure of this formula, so none was compared."], "values": {"formation_energy_eV_per_atom": -0.381, "energy_above_hull_meV_per_atom": 66, "cohesive_energy_eV_per_atom": 3.3, "band_gap_eV": 0.0, "states_at_fermi_level_per_eV_per_atom": 0.26, "unenhanced_sommerfeld_coefficient_mJ_per_K2_per_mol_of_atoms": 0.62, "density_g_per_cm3": 9.33, "volume_Å3_per_atom": 20.32, "magnetic_order": "none", "formation_energy_with_spin_orbit_eV_per_atom": -0.397, "band_gap_with_spin_orbit_eV": 0.0, "states_at_fermi_level_with_spin_orbit_per_eV_per_atom": 0.27, "dimensions_of_bonding": 3, "is_polar": false, "nearest_neighbours_Å": {"Au–Ga": 2.5, "Ga–Ga": 2.64, "Sr–Au": 3.42}, "neighbours": {"Sr": "7 Au (4 at 3.42, 2 at 3.52 and 1 at 3.71 Å), 12 Ga at 3.72 to 3.98 Å and 2 Sr at 4.18 Å", "Au1": "6 Ga (2 at 2.58 and 4 at 2.64 Å) and 3 Sr (2 at 3.52 and 1 at 3.71 Å) [2 more Ga at 3.70 Å]", "Au2": "7 Ga at 2.50 to 2.87 Å, 2 Sr at 3.42 Å and 1 Au at 3.42 Å", "Ga1": "6 Ga (2 at 2.65 and 4 at 2.99 Å) and 4 Au at 2.70 Å", "Ga2": "4 Au (1 at 2.50, 1 at 2.58 and 2 at 2.80 Å), 5 Ga (1 at 2.65, 2 at 2.99 and 2 at 3.20 Å) and 2 Sr at 3.74 Å", "Ga3": "4 Au (1 at 2.59, 2 at 2.64 and 1 at 2.87 Å), 5 Ga (1 at 2.64 and 4 at 2.99 Å) and 2 Sr at 3.72 Å"}, "lowest_mixture_of_other_formulas": [{"formula": "AuGa2", "space_group": "Fm-3m", "share_of_atoms": 0.444, "formation_energy_eV_per_atom": -0.225, "structure_is_from": "the Materials Project"}, {"formula": "SrAu2Ga2", "space_group": "P4/nmm", "share_of_atoms": 0.37, "formation_energy_eV_per_atom": -0.64, "structure_is_from": "the Materials Project"}, {"formula": "SrAuGa3", "space_group": "Cmcm", "share_of_atoms": 0.185, "formation_energy_eV_per_atom": -0.593, "structure_is_by_analogy": true}], "energy_above_that_mixture_meV_per_atom": 66}, "structure": {"cell": {"a": 4.185, "b": 13.073, "c": 13.372}, "sites": [["Sr", "4c", 0, 0.162, 0.25], ["Au", "4c", 0, 0.8784, 0.25], ["Au", "8f", 0, 0.3805, 0.5524], ["Ga", "4a", 0, 0, 0], ["Ga", "8f", 0, 0.19, 0.5687], ["Ga", "8f", 0, 0.4493, 0.1513]], "relaxed_in": "r²SCAN", "before_relaxation": {"source": "a calculated one from the Alexandria database", "space_group": "Cmcm", "cell": {"a": 4.243, "b": 13.277, "c": 13.548}, "sites": [["Sr", "4c", 0, 0.1592, 0.25], ["Au", "4c", 0, 0.8781, 0.25], ["Au", "8f", 0, 0.3799, 0.5575], ["Ga", "4a", 0, 0, 0], ["Ga", "8f", 0, 0.1893, 0.5677], ["Ga", "8f", 0, 0.4469, 0.1495]]}}, "notes_on_the_results": {"notes": ["No lower state came from starting with parallel spins.", "Its electrons could fill whole bands, but these overlap the next by at least 1.59 eV."]}, "run_times": {"relaxation_and_ground_state": ["The learned potential PET-MAD, first guess at the structure, which DFT may not use (18 atoms): 12 s on 4 vCPUs (AMD EPYC).", "Our DFT code, r²SCAN single point, 2 runs (18 atoms): 32 s (24 k-points, spin-polarised) and 49 s (96 k-points, light settings) on 4 vCPUs (Intel Xeon).", "Our DFT code, r²SCAN single point, 3 runs (18 atoms): from 15 s (96 k-points, spin-polarised, light settings) to 43 s (288 k-points) on 16 vCPUs (Intel Xeon), summing to 81 s.", "Our DFT code, r²SCAN relaxation, 2 runs (18 atoms): 30 s (96 k-points, 6 steps) and 62 s (288 k-points, 5 steps) on 16 vCPUs (Intel Xeon).", "Our DFT code, r²SCAN single point with band energies (18 atoms, 180 k-points, bands at 130 k-points): 46 s on 16 vCPUs (Intel Xeon).", "Our DFT code, r²SCAN single point with density of states (18 atoms, 96 k-points, 768-point k-mesh for the density of states): 27 s on 16 vCPUs (Intel Xeon).", "Our DFT code, r²SCAN+SOC single point with density of states (18 atoms, 96 k-points, 768-point k-mesh for the density of states): 96 s on 16 vCPUs (AMD EPYC).", "Together these used 97 vCPU-minutes."]}}